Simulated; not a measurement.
{"formula": "RhPdGa2", "space_group": "P4/mmm", "property": "electric field gradients and quadrupole couplings", "method": {"name": "r²SCAN", "program": "our DFT code", "known_error": "In our tests on 74 crystals, 83 quadrupole couplings of various elements lay typically 10% from the measured ones, and within 25% four times in five, though small ones can be far off."}, "notes": ["The gradients are for atoms at rest. Vzz is the tensor's principal value of largest size. A coupling is the size of eQVzz/h, for the isotope's tabulated quadrupole moment Q (Stone, IAEA, INDC(NDS)-0833, 2021).", "The gradient at Pd is what is left of large parts that cancel. In our repeats of gradients over 0.3 × 10²¹ V/m² that passed our other checks, our DFT code's and VASP's sizes differed by over a quarter at 3 of 36 sites of Pd and 12 of 55 of Pt."], "caution": "Some of these results are doubtful; see the notes after them.", "structure": {"cell": {"a": 2.894, "c": 6.727}, "sites": [["Rh", "1a", 0, 0, 0], ["Pd", "1b", 0, 0, 0.5], ["Ga", "2h", 0.5, 0.5, 0.2399]], "relaxed_in": "r²SCAN", "starting_structure": "a calculated one from the Alexandria database"}, "values": {"sites": {"Rh": {"Vzz_1e21_V_per_m2": 3.1, "asymmetry": 0.0}, "Pd": {"Vzz_1e21_V_per_m2": 3.34, "asymmetry": 0.0, "isotope": "105Pd", "quadrupole_coupling_size_MHz": 53.2, "highest_NQR_line_MHz": 16.0}, "Ga": {"Vzz_1e21_V_per_m2": -2.36, "asymmetry": 0.0, "Vzz_axis": "along c", "isotope": "69Ga", "quadrupole_coupling_size_MHz": 9.78, "highest_NQR_line_MHz": 4.89}}}, "ground_state": {"method": "r²SCAN", "program": "our DFT code", "energy_above_hull_meV_per_atom": 64, "magnetic_order": "none"}, "notes_on_the_results": {"notes": ["By Löwdin's projections, Ga's p orbital along the axis of Vzz holds 0.77 electrons, and the two across it 0.70 each on average. These counts move charge from anions to cations, so they compare only between sites with like neighbours, and to about 0.03 electron. In our tests an imbalance of under 0.2 electron followed the gradient poorly.", "At Rh and Pd, a coarser mesh of k-points may change the gradient by up to a quarter, or by 0.04 × 10²¹ V/m² where it is small."]}, "run_times": {"this_property": ["Our DFT code, r²SCAN single point with electric field gradients (4 atoms, 17,496 k-points): 10 s on 16 vCPUs (AMD EPYC).", "Our DFT code, r²SCAN single point with electric field gradients (4 atoms, 7,056 k-points): 35 s on 4 vCPUs (Intel Xeon).", "Our DFT code, r²SCAN single point (4 atoms, 3,584 k-points): 28 s on 4 vCPUs (Intel Xeon).", "Together these used 6.9 vCPU-minutes."]}}